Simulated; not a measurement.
{"formula": "Sc5Ge3", "space_group": "P6_3/mcm", "property": "relaxed structure and ground state", "method": {"name": "LAK", "program": "VASP 6.6.1", "in_general": "The crystal is relaxed with density functional theory in VASP, a plane-wave PAW code, using LAK, a meta-GGA functional, with spin. DFT starts from a learned potential's guess (PET-MAD or PET-OMat) where that lies near the starting structure, and from the starting structure too where the guess goes far. A few collinear magnetic orders are tried wherever a moment survives, and the relaxation keeps the starting symmetry unless such an order lowers it. All this is at 0 K, for perfectly ordered crystals, without zero-point energy, spin–orbit coupling, a Hubbard U or long-range dispersion forces. VASP gives the energies, forces and stresses, and our own optimiser moves the atoms and the cell, with the stress corrected for the finite cutoff."}, "structure": {"cell": {"a": 8.008, "c": 5.915}, "sites": [["Sc", "4d", "1/3", "2/3", 0], ["Sc", "6g", 0.2408, 0, 0.25], ["Ge", "6g", 0.6069, 0, 0.25]], "relaxed_in": "LAK", "starting_structure": "a calculated one from the Materials Project", "before_relaxation": {"space_group": "P6_3/mcm", "cell": {"a": 7.943, "c": 5.912}, "sites": [["Sc", "4d", "1/3", "2/3", 0], ["Sc", "6g", 0.2408, 0, 0.25], ["Ge", "6g", 0.6067, 0, 0.25]]}}, "values": {"volume_Å3_per_atom": 20.53, "density_g_per_cm3": 4.48, "formation_energy_eV_per_atom": -0.803, "band_gap_eV": 0.0, "magnetic_order": "none"}, "notes_on_the_results": {"notes": ["Relaxed Sc₅Ge₃: space group P6_3/mcm, 16 atoms in the primitive cell, 20.53 Å³ per atom, 4.48 g/cm³", "Neighbours: Sc1 has 6 Ge at 2.87 Å and 8 Sc (2 at 2.96 and 6 at 3.44 Å). Sc2 has 5 Ge (2 at 2.75, 1 at 2.93 and 2 at 3.20 Å) and 10 Sc (2 at 3.34, 4 at 3.44 and 4 at 3.53 Å). Ge has 9 Sc at 2.75 to 3.20 Å. The shortest Ge–Ge distance is 3.42 Å.", "Formation energy: −0.803 eV per atom, from hcp Sc (space group P6_3/mmc, ferromagnetic in LAK, unlike the real metal) and Ge (space group Fd-3m).", "Magnetism: no moments. No lower state came from starting with parallel spins.", "Band gap (LAK): none, so it is a metal. The density of states at the Fermi level, averaged over about 0.1 eV, is 0.54 per eV per atom."]}, "run_times": {"this_calculation": ["VASP, LAK single point, 3 runs (16 atoms, light settings): from 6.8 min (96 k-points) to 25 min (96 k-points, spin-polarised) on 4 vCPUs (AMD EPYC), summing to 41 min.", "VASP, LAK single point (16 atoms, 175 k-points): 6.9 min on 16 vCPUs (AMD EPYC).", "The learned potential PET-OMat, finite-difference Hessian to precondition DFT's relaxation (16 atoms): 10 s on 4 vCPUs (AMD EPYC).", "VASP, LAK relaxation (16 atoms, 80 k-points, 4 steps): 10 min on 16 vCPUs (AMD EPYC).", "VASP, LAK single point with band energies (16 atoms, 175 k-points, bands at 64 k-points): 9.4 min on 16 vCPUs (AMD EPYC).", "Together these used 9.8 vCPU-hours."]}}